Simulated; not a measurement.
{"material": "amorphous SiO₂/largely crystalline HfO₂ with an oxide layer of 50% Y and 50% Zr", "family": "dipole layers between amorphous silica and largely crystalline hafnia", "design": {"dopant": "Y", "codopant": "Zr", "share": 50}, "added_cations_1e14_per_cm2": {"Y": 3.63, "Zr": 3.63}, "method": "Learned potentials made this structure. NEP89 quenched the two films, and PET-MAD relaxed them, and then, with every mass set to 25 u, melted the middle of the stack at 5000 K, held it at 3200 K for 4.5 ps, cooled it to 1400 K in 9 ps and then to 100 K, and relaxed it. r²SCAN at 500 eV (PAW, Γ point, dipole correction) then relaxed it for up to 12 steps, towards 0.12 eV/Å. Atoms tagged 0 stayed where the potentials put them, and those tagged 2 moved as one body. The undoped stacks' and crystalline oxides' values were calculated beforehand in the DFT code, with the same PAW files. A threshold shift is the vacuum step of a blank, which is the same stack with a layer of HfO₂, less this stack's.", "check_against_measurements": "This method missed its check: for six elements, differences between mean shifts were 0.32 V off, where 0.25 was allowed and predicting no change gives 0.44. That supports a large change's direction, and not its size. The other quantities are unchecked. Measured with Y alone, in other stacks: −0.14 V for 0.1 nm of its oxide, and −0.22 V for 0.7 nm (Zheng et al., IEEE Transactions on Electron Devices, 2022). No measured shift was compared for Zr.", "limits": "There is no silicon channel, gate metal or fixed charge, and the layer was put at the interface by hand. The potentials have no explicit long-range electrostatics. PET-MAD's energies favour large dipoles more than r²SCAN's do, so it probably exaggerates differences between layers. The slab's free faces can set its gap. The melt's height is fixed by an assumed volume for each oxide, which the added thickness mostly repeats.", "note": "This is one small glass. Its step scatters from glass to glass by 0.6 to 1.2 V, depending on the layer, so only the mean of many is a prediction. A state's shares are as the DFT code divides it among the atoms, and another division would give other shares.", "zero_of_the_shifts": "The blank only adds HfO₂ to HfO₂, which should shift nothing, yet its vacuum step lies 0.26 ± 0.05 V from that of the stack with no layer, for an unknown cause. So the zero of these shifts is unsure by about that much, and those from the blank were mostly more negative than the measured ones.", "threshold_shift_of_all_cells_V": {"mean": -0.286, "standard_error": 0.068, "cells": 128, "mean_from_the_stack_with_no_layer": -0.021}, "r2SCAN": {"vacuum_step_hafnia_less_silica_eV": -1.669, "slab_gap_eV": 4.129, "highest_filled_state_shares": {"O": 0.94, "Si": 0.02, "Hf": 0.02, "Y": 0.02, "Zr": 0.01}, "lowest_empty_state_shares": {"O": 0.4, "Si": 0.0, "Hf": 0.56, "Y": 0.0, "Zr": 0.04}, "threshold_shift_V": -0.193, "largest_force_left_eV_per_angstrom": 0.067, "dopants": {"Y": {"effective_coordination_number": 4.58, "oxygen_bond_angstrom": 2.224, "share_of_its_oxygens_on_Si": 0.47, "share_of_its_oxygens_on_Hf": 0.35}, "Zr": {"effective_coordination_number": 4.87, "oxygen_bond_angstrom": 2.059, "share_of_its_oxygens_on_Si": 0.12, "share_of_its_oxygens_on_Hf": 0.62}}, "Si_O_Si_bridges": 43, "oxygens_on_one_Si": 10, "O_O_bonds": 0}, "structure_from_the_learned_potentials": {"cell_angstrom": [10.5, 10.5, 29.0], "elements": "O O O O Si O Si O O O O O Si O O Si Si Si O Si Si O O O Si O Si O O Si O O O Si O O O O O Si Si O O Si O O O O O Si Si O O O O O O Si Si O Si O O O Si Si O O Si O O Si O Hf Hf O O O O O O O O O O O O Hf O O Hf Hf O O O Hf Hf O O Hf O Hf Hf O Hf Hf Hf Hf O O Hf O Hf O O O O O O O O O O Hf O O O O Hf Hf Hf Hf O O O O Hf O Hf O O Hf O O O O Y Y Y O O O Zr Zr Y O Zr O O O O O O O Zr O", "tags": "0100111100100001010001101111000100100000111011001000101111110001101011012121122222111221122212221112111211211122221211112111212221121222222121111111111111111111111111", "positions_angstrom": [[7.958, 3.794, 7.51], [6.019, 8.387, 9.864], [5.118, 6.359, 5.21], [9.864, 5.05, 5.959], [2.943, 9.56, 9.508], [0.877, 2.787, 9.681], [3.422, 4.347, 10.843], [6.291, 1.964, 11.587], [9.252, 0.925, 7.662], [0.346, 1.408, 5.529], [4.98, 4.348, 11.313], [6.62, 9.999, 7.524], [1.799, 3.466, 8.473], [5.679, 4.941, 7.299], [5.818, 0.955, 5.351], [10.477, 7.413, 11.924], [1.825, 1.175, 6.206], [7.087, 8.181, 11.028], [1.164, 7.209, 6.417], [4.845, 2.131, 5.902], [5.746, 4.946, 5.666], [6.598, 3.555, 9.552], [7.476, 4.466, 11.921], [1.703, 10.051, 6.212], [0.982, 1.326, 10.425], [7.008, 9.677, 11.742], [7.918, 5.839, 12.684], [7.547, 5.843, 14.252], [5.318, 7.782, 7.54], [0.31, 5.913, 6.991], [3.46, 8.271, 5.865], [2.79, 3.318, 11.902], [8.858, 8.914, 8.691], [5.643, 9.071, 8.473], [3.096, 8.528, 10.753], [2.117, 8.838, 8.29], [7.311, 4.863, 5.202], [4.976, 3.59, 5.15], [1.847, 2.175, 7.494], [2.095, 8.552, 6.692], [9.429, 7.505, 9.274], [9.797, 8.79, 12.322], [7.777, 0.652, 9.786], [9.296, 1.217, 6.032], [9.493, 6.175, 12.442], [3.17, 3.87, 9.277], [4.357, 10.012, 8.791], [9.771, 6.56, 8.017], [8.176, 7.204, 10.274], [6.4, 3.652, 7.983], [5.002, 7.804, 5.94], [8.697, 2.614, 5.456], [0.181, 7.391, 10.285], [8.28, 0.032, 5.483], [10.307, 0.301, 9.938], [9.761, 3.851, 16.55], [2.941, 5.882, 10.924], [9.048, 0.035, 8.971], [7.433, 0.75, 11.359], [1.476, 7.306, 12.52], [6.719, 10.214, 5.887], [3.318, 1.574, 5.628], [5.481, 2.404, 7.412], [0.896, 1.438, 12.04], [8.883, 2.458, 16.448], [8.514, 4.124, 6.014], [2.329, 0.476, 10.017], [6.064, 8.851, 5.262], [6.361, 3.571, 11.133], [6.88, 7.154, 12.294], [1.253, 4.799, 7.724], [2.957, 7.255, 11.811], [6.245, 2.439, 22.026], [8.9, 9.383, 19.79], [7.71, 2.437, 23.419], [9.695, 0.996, 16.579], [7.613, 4.107, 19.832], [0.992, 5.94, 22.03], [0.993, 9.444, 22.026], [0.995, 2.442, 22.036], [8.968, 9.452, 21.829], [3.756, 7.693, 23.785], [2.614, 3.305, 17.851], [7.655, 0.815, 19.834], [4.841, 9.358, 14.839], [6.562, 4.185, 23.848], [3.72, 9.454, 21.83], [0.908, 0.571, 18.232], [2.316, 4.2, 20.102], [3.755, 4.191, 23.796], [5.132, 7.688, 22.32], [7.715, 5.936, 23.418], [4.954, 9.423, 18.225], [1.318, 7.692, 23.838], [8.971, 2.44, 21.837], [5.126, 0.69, 22.318], [6.126, 4.178, 18.229], [7.994, 2.474, 15.11], [10.037, 7.69, 20.156], [10.376, 0.692, 22.321], [4.873, 0.706, 20.191], [6.194, 7.649, 18.266], [3.589, 9.602, 19.727], [6.568, 7.687, 23.844], [3.593, 5.845, 19.704], [6.249, 0.603, 18.398], [7.715, 9.441, 23.415], [3.524, 2.539, 19.678], [0.122, 2.417, 18.607], [2.371, 0.912, 19.646], [2.465, 5.94, 23.415], [6.242, 9.439, 22.03], [2.463, 2.441, 23.424], [9.002, 4.191, 23.792], [10.124, 4.312, 20.172], [1.311, 0.689, 23.848], [4.976, 5.974, 18.224], [7.52, 9.356, 18.305], [1.903, 9.095, 18.808], [4.909, 4.18, 20.037], [9.002, 0.689, 23.794], [10.059, 9.463, 18.022], [7.429, 7.497, 19.871], [8.724, 5.914, 19.693], [6.559, 0.69, 23.844], [5.276, 3.995, 16.362], [3.753, 0.692, 23.792], [1.314, 4.193, 23.85], [10.38, 7.692, 22.316], [8.864, 2.46, 19.715], [8.449, 9.413, 16.424], [10.379, 4.189, 22.324], [8.466, 1.164, 12.484], [8.969, 5.942, 21.832], [9.007, 7.693, 23.786], [3.722, 5.937, 21.832], [2.464, 9.444, 23.414], [3.72, 2.444, 21.838], [5.127, 4.186, 22.324], [10.098, 5.977, 18.096], [6.244, 5.935, 22.033], [0.818, 7.75, 17.673], [4.479, 7.708, 20.14], [9.728, 7.782, 16.199], [7.814, 2.567, 17.802], [5.004, 2.256, 18.182], [8.727, 5.844, 16.131], [6.655, 0.959, 14.442], [5.728, 7.518, 14.295], [6.918, 7.817, 16.342], [2.004, 8.307, 16.183], [2.08, 6.236, 18.441], [2.532, 2.047, 13.404], [3.752, 2.741, 16.233], [10.075, 0.043, 13.385], [7.468, 5.746, 17.91], [0.918, 4.341, 18.513], [6.751, 0.385, 16.493], [8.252, 9.883, 14.543], [10.166, 0.517, 20.149], [4.08, 7.256, 12.946], [1.801, 0.166, 14.09], [4.27, 1.561, 14.526], [2.275, 3.204, 14.919], [3.01, 9.844, 15.448], [2.546, 0.734, 16.87]]}, "structure_after_r2SCAN": {"cell_angstrom": [10.5, 10.5, 29.0], "elements": "O O O O Si O Si O O O O O Si O O Si Si Si O Si Si O O O Si O Si O O Si O O O Si O O O O O Si Si O O Si O O O O O Si Si O O O O O O Si Si O Si O O O Si Si O O Si O O Si O Hf Hf O O O O O O O O O O O O Hf O O Hf Hf O O O Hf Hf O O Hf O Hf Hf O Hf Hf Hf Hf O O Hf O Hf O O O O O O O O O O Hf O O O O Hf Hf Hf Hf O O O O Hf O Hf O O Hf O O O O Y Y Y O O O Zr Zr Y O Zr O O O O O O O Zr O", "tags": "0100111100100001010001101111000100100000111011001000101111110001101011012121122222111221122212221112111211211122221211112111212221121222222121111111111111111111111111", "positions_angstrom": [[7.958, 3.794, 7.51], [6.001, 8.38, 9.86], [5.118, 6.359, 5.21], [9.864, 5.05, 5.959], [2.938, 9.567, 9.506], [0.864, 2.783, 9.669], [3.405, 4.352, 10.83], [6.253, 1.936, 11.585], [9.252, 0.925, 7.662], [0.346, 1.408, 5.529], [4.956, 4.32, 11.314], [6.62, 9.999, 7.524], [1.799, 3.466, 8.473], [5.679, 4.941, 7.299], [5.818, 0.955, 5.351], [10.449, 7.39, 11.934], [1.825, 1.175, 6.206], [7.087, 8.176, 11.001], [1.164, 7.209, 6.417], [4.845, 2.131, 5.902], [5.746, 4.946, 5.666], [6.588, 3.531, 9.552], [7.458, 4.442, 11.894], [1.703, 10.051, 6.212], [0.954, 1.318, 10.406], [6.995, 9.671, 11.722], [7.877, 5.817, 12.655], [7.444, 5.834, 14.206], [5.318, 7.782, 7.54], [0.31, 5.913, 6.991], [3.46, 8.271, 5.865], [2.737, 3.336, 11.879], [8.858, 8.914, 8.691], [5.643, 9.071, 8.473], [3.063, 8.544, 10.761], [2.117, 8.838, 8.29], [7.311, 4.863, 5.202], [4.976, 3.59, 5.15], [1.847, 2.175, 7.494], [2.095, 8.552, 6.692], [9.427, 7.504, 9.269], [9.76, 8.759, 12.349], [7.746, 0.638, 9.755], [9.296, 1.217, 6.032], [9.456, 6.154, 12.438], [3.172, 3.862, 9.27], [4.357, 10.012, 8.791], [9.771, 6.56, 8.017], [8.162, 7.192, 10.244], [6.4, 3.652, 7.983], [5.002, 7.804, 5.94], [8.697, 2.614, 5.456], [0.162, 7.395, 10.297], [8.28, 0.032, 5.483], [10.292, 0.284, 9.926], [9.515, 3.82, 16.438], [2.938, 5.89, 10.894], [9.034, 0.032, 8.961], [7.412, 0.745, 11.327], [1.449, 7.261, 12.52], [6.719, 10.214, 5.887], [3.318, 1.574, 5.628], [5.481, 2.404, 7.412], [0.828, 1.425, 12.019], [8.643, 2.429, 16.349], [8.514, 4.124, 6.014], [2.314, 0.483, 10.011], [6.064, 8.851, 5.262], [6.334, 3.544, 11.127], [6.86, 7.135, 12.243], [1.253, 4.799, 7.724], [2.924, 7.253, 11.792], [5.984, 2.435, 21.959], [8.698, 9.378, 19.72], [7.449, 2.432, 23.351], [9.484, 0.976, 16.487], [7.39, 4.09, 19.764], [0.731, 5.935, 21.962], [0.732, 9.44, 21.958], [0.734, 2.438, 21.968], [8.707, 9.448, 21.761], [3.495, 7.689, 23.717], [2.42, 3.324, 17.808], [7.435, 0.811, 19.766], [4.758, 9.46, 14.703], [6.302, 4.18, 23.781], [3.458, 9.449, 21.762], [0.698, 0.573, 18.146], [2.082, 4.205, 20.05], [3.494, 4.187, 23.728], [4.871, 7.683, 22.252], [7.454, 5.932, 23.35], [4.726, 9.412, 18.142], [1.057, 7.688, 23.77], [8.71, 2.436, 21.769], [4.865, 0.685, 22.251], [5.914, 4.18, 18.176], [7.74, 2.394, 15.028], [9.806, 7.681, 20.105], [10.116, 0.688, 22.253], [4.642, 0.697, 20.119], [5.986, 7.638, 18.209], [3.362, 9.602, 19.653], [6.307, 7.683, 23.777], [3.373, 5.846, 19.635], [6.034, 0.588, 18.338], [7.454, 9.437, 23.347], [3.301, 2.535, 19.616], [-0.087, 2.418, 18.528], [2.15, 0.915, 19.572], [2.204, 5.935, 23.347], [5.981, 9.434, 21.962], [2.202, 2.436, 23.356], [8.741, 4.187, 23.724], [9.89, 4.301, 20.11], [1.05, 0.685, 23.78], [4.773, 5.968, 18.177], [7.307, 9.339, 18.255], [1.672, 9.104, 18.746], [4.676, 4.177, 19.977], [8.741, 0.684, 23.726], [9.854, 9.453, 17.95], [7.199, 7.478, 19.812], [8.507, 5.905, 19.623], [6.298, 0.685, 23.776], [5.088, 4.006, 16.315], [3.492, 0.688, 23.724], [1.053, 4.189, 23.782], [10.119, 7.688, 22.249], [8.65, 2.451, 19.632], [8.25, 9.406, 16.37], [10.118, 4.185, 22.256], [8.492, 1.175, 12.386], [8.708, 5.938, 21.765], [8.746, 7.689, 23.718], [3.461, 5.933, 21.765], [2.203, 9.44, 23.346], [3.459, 2.44, 21.77], [4.866, 4.182, 22.256], [9.902, 5.972, 18.038], [5.982, 5.931, 21.965], [0.652, 7.756, 17.57], [4.252, 7.708, 20.073], [9.566, 7.783, 16.128], [7.611, 2.548, 17.729], [4.796, 2.25, 18.12], [8.57, 5.827, 16.085], [6.387, 0.87, 14.387], [5.716, 7.623, 14.198], [6.737, 7.81, 16.286], [1.887, 8.357, 16.134], [1.884, 6.238, 18.358], [2.38, 2.078, 13.367], [3.556, 2.773, 16.194], [9.954, 0.033, 13.41], [7.265, 5.745, 17.852], [0.712, 4.343, 18.477], [6.559, 0.354, 16.447], [8.024, 9.807, 14.472], [9.94, 0.522, 20.079], [4.051, 7.265, 12.921], [1.65, 0.19, 14.102], [4.078, 1.56, 14.532], [2.105, 3.246, 14.866], [2.912, 9.887, 15.399], [2.358, 0.75, 16.823]]}, "run_times": ["melt and quench of 2 cells with the learned potential PET-MAD, 64 runs (166 atoms): 2,063 to 6,118 s each on 4 vCPUs (AMD EPYC, Intel Xeon).", "r²SCAN relaxation, 128 runs (166 atoms): 125 to 1,102 s each on 16 vCPUs (AMD EPYC, Intel Xeon).", "HSE06 single point, 4 runs (166 atoms): 423 to 1,475 s each on 16 vCPUs (AMD EPYC, Intel Xeon)."]}